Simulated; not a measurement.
{"formula": "Bi2CdS4", "space_group": "C2/m", "property": "the gap's shift by zero-point motion and by warming, and its slope", "method": {"name": "the gap with temperature, starting from the crystal as relaxed in r²SCAN+rVV10", "program": "VASP 6.6.1; our DFT code; the learned potential PET-OMAD", "settings": {"functional": "r2SCAN"}, "run_in": "r²SCAN", "in_general": "Second-order perturbation theory (Allen, Heine and Cardona, non-adiabatic) shifts the ground state's band edges by PBEsol's or r²SCAN's harmonic phonons, corrected for long polar waves. Thermal expansion comes from a learned potential, which relaxes the crystal itself, and its effect from the ground state's method. Anharmonicity, spin–orbit coupling and excitons are omitted. PBE's zero-point shifts mostly lie within 25% of measured ones (Miglio and others, 2020), and slopes are usually too gentle. A run that names no functional takes r²SCAN where the tool allows that for the crystal, and otherwise PBEsol. In our tests on 15 crystals, r²SCAN's zero-point shifts were 40% over measured ones at the median. PBEsol's shifts are ABINIT's or Quantum ESPRESSO 7.5's, with our own pseudopotentials. r²SCAN's are VASP's, from displaced supercells. Our scripts join the sums and work out α, the expansion, supercells' force constants and, outside ABINIT, the longest waves."}, "caution": "Some of these results are doubtful; see the notes after them.", "values": {"zero-point_shift_of_the_gap_with_r²SCAN's_phonons_in_meV": null, "shift_of_the_gap_at_300_K_from_the_static_crystal's_with_r²SCAN's_phonons_in_meV": null, "change_of_the_gap_with_temperature_near_300_K_with_r²SCAN's_phonons_in_meV/K": null, "change_of_the_gap_with_temperature_near_300_K_at_a_fixed_lattice_with_r²SCAN's_phonons_in_meV/K": null, "zero-point_shift_of_the_gap_at_a_fixed_lattice_with_r²SCAN's_phonons_in_meV": null, "shift_of_the_gap_at_300_K_at_a_fixed_lattice_with_r²SCAN's_phonons_in_meV": null, "band_gap_at_300_K_with_r²SCAN's_phonons_in_eV": null, "Fröhlich_coupling_α_of_the_more_strongly_coupled_carrier_with_r²SCAN's_phonons": null}, "structure": {"cell": {"a": 13.032, "b": 3.976, "c": 14.695, "beta": 116.31}, "sites": [["Bi", "4i", 0.2157, 0, 0.3683], ["Bi", "4i", 0.3485, 0, 0.1414], ["Cd", "2a", 0, 0, 0], ["Cd", "2c", 0, 0, 0.5], ["S", "4i", 0.0054, 0, 0.1762], ["S", "4i", 0.1761, 0, 0.6828], ["S", "4i", 0.3348, 0, 0.9573], ["S", "4i", 0.3933, 0, 0.5565]], "relaxed_in": "r²SCAN+rVV10", "starting_structure": "a calculated one from the Open Quantum Materials Database"}, "notes_on_the_results": {"notes": ["The gap with temperature, by the non-adiabatic theory of Allen, Heine and Cardona in VASP, with r²SCAN's electrons and harmonic phonons in the ground state's own cell: not settled. In r²SCAN a phonon branch is imaginary or nearly so between the wave vectors that were calculated. Either the crystal is close to a distortion or the interpolation fails, and harmonic averages can't be trusted. What was calculated follows, but may be far off, and counts as no value. Between the ground state's band edges this calculation has a gap of 1.65 eV.", "At a fixed lattice, zero-point motion moves the valence edge (at a point near k = (0.01, 0.19, 0.01)) by +65 meV and the conduction edge (at a point near k = (0.67, 0, 0)) by −50, and so the gap by −114. At 300 K these are +98, −107 and −205 meV.", "For comparison, the long-range field of polar phonons alone would bind a hole by 50 meV (α = 2.1, with ⟨√m⟩² = 1.1 electron masses), and an electron by 27 meV (α = 1.1, with ⟨√m⟩² = 0.31 electron masses). That is Fröhlich's αħω, with ε∞ = 10.2, ε₀ = 68.8 and a mean polar phonon of 23 meV. The Born charges and ε∞ are by perturbation theory in our DFT code, with r²SCAN.", "The phonons' mean energy is 19 meV. The atoms' root mean square displacements along one axis at 0 and 300 K are, in pm: S 5.5 and 12.3; Cd 4.7 and 14.8; Bi 3.8 and 12.4.", "The thermal expansion is left out, since in the learned potential PET-OMAD, which relaxes the structure in place of DFT, some modes change so steeply with strain that the approximation fails by 300 K, as it does near a soft mode or in a very anharmonic crystal. Taken at face value it gives a mean linear coefficient of 13.9 × 10⁻⁶/K.", "Without the expansion there are no totals. At a fixed lattice, the gap changes by −0.438 meV/K near 300 K. None of these shifts is settled.", "The phonons were calculated in one supercell, of 112 atoms and with one wave vector for its electrons, and interpolated to a mesh of 18×18×6, with a correction for longer polar waves. Halving that mesh moves the shifts at 0 and 300 K by 14 and 7 meV, and the slope by 0.03 meV/K. The sum's broadening, of 20 meV, makes the polar phonons' part of the slope a tenth or two too steep. The valence edge's shift was taken 0.05 Å⁻¹ from it, at the nearest point that the sums' meshes hold, which makes it less sure. Some phonons come out imaginary or next to zero from the interpolation, and the imaginary ones are left out. Spin–orbit coupling is left out, which with Bi can change an edge and its shift.", "In a first supercell, of 70 atoms, a phonon branch came out imaginary or nearly so between the calculated wave vectors, so the run was repeated in one of 112 atoms, whose result this is. The first supercell's shifts at a fixed lattice, at 0 and 300 K, were −112 and −196 meV, with a slope of −0.410 meV/K."]}, "run_times": {"this_calculation": ["Our DFT code, r²SCAN single point (14 atoms, 54 k-points): 18 s on 4 vCPUs (Intel Xeon).", "Our DFT code, r²SCAN DFPT permittivity and Born charges with their ground state (14 atoms, 54 k-points, 225-point k-mesh for the density and further k-points of its own for the field's response): 62 s on 16 vCPUs (AMD EPYC).", "The learned potential PET-OMAD, relaxation, and quasi-harmonic phonons in supercells (14-atom unit cell): 2.3 min on 4 vCPUs (AMD EPYC).", "Our DFT code, r²SCAN+rVV10 single point with band energies, 4 runs (14 atoms, 36 k-points): from 6 s (bands at 1 k-point) to 8 s (bands at 15 k-points) on 4 vCPUs (AMD EPYC), summing to 28 s.", "Our DFT code, r²SCAN+rVV10 single point with band energies, 3 runs (14 atoms, 36 k-points): from 15 s to 18 s (both of those: bands at 20 k-points) on 16 vCPUs (Intel Xeon), summing to 50 s."]}}